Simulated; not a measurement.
{"material": "Si/Si₀.₈₄₃₇₅Ge₀.₁₅₆₂₅ on Si₀.₇₅Ge₀.₂₅(110)", "family": "junctions of silicon, germanium and tin", "design": {"substrate": "Si0.75Ge0.25", "face": "110", "first": "Si", "second": "Si0.84375Ge0.15625"}, "junction": "Si/Si₀.₈₄₃₇₅Ge₀.₁₅₆₂₅ on Si₀.₇₅Ge₀.₂₅(110)", "substrate": "Si0.75Ge0.25", "face": "110", "method": "VASP. Each layer is strained to the substrate's lattice and relaxed in r²SCAN+rVV10. Its band edges are HSE06's, plus the shift that spin–orbit coupling gives the valence edge in r²SCAN. A superlattice of the two, relaxed in r²SCAN, lines them up. An alloy's conduction edge is the centre of its lowest unfolded valley. Its valence edge comes from the centre of its cell's three top levels, split again by the standard three-band formula, with its parents' calculated splitting under this strain and the cell's own strength of spin–orbit coupling.", "check_against_measurements": {"summary": "Against 19 measured junctions on (001), the barrier for holes missed by 0.10 eV on average, which passed narrowly. Most were measured by only one laboratory each, 17 have pure silicon as one side, and only three differ in tin, by up to 10%. The four barriers for electrons all join silicon to alloys with at most 35% germanium, so those in germanium-rich or tin alloys are unchecked, as are junctions of germanium with its tin alloys, the (110) face and the gaps.", "properties": {"barrier for holes": {"bar": "met", "least_change_taken_as_resolved": "0.2 eV"}, "barrier for electrons": {"bar": "missed, with only four measured junctions against the six needed, though those were 0.05 eV off on average", "least_change_taken_as_resolved": "0.2 eV"}}}, "limits": "The atoms are at rest and the interfaces abrupt. Each layer is taken as coherent and uniform, whether or not it could be grown so. This method's gaps are mostly too small, by up to about 0.3 eV in cubic III–V compounds, 0.5 in cubic II–VI ones and 0.9 in ZnO, so it can close a narrow gap that is really open. Against the centre of the top levels in cells of 256 atoms, in r²SCAN without spin–orbit coupling, an alloy's valence edge was mostly within 0.04 eV, but up to 0.12 too low in alloys of very unlike anions, whose highest, partly localised level lay up to 0.18 above it. The small cell also mixes the valleys, so the conduction edge can lie 0.3 eV above the cell's lowest level, and is then uncertain by about 0.1.", "definition": "A barrier is the step in energy that a carrier meets in passing from the first layer into the second, as the mean of the superlattice's two interfaces. For electrons it is the second layer's conduction edge less the first's, and for holes the first layer's valence edge less the second's.", "barriers_eV": {"HSE06": {"electrons": 0.085, "holes": -0.069}, "HSE06 with spin–orbit coupling": {"electrons": 0.085, "holes": -0.085}}, "alignment_as_calculated": "of type II, with electrons in the first layer and holes in the second, whose edges lie 0.97 eV apart, though its smaller barrier is near enough to zero for the method's error to change the type", "first_layer": {"material": "Si", "cell": "four atoms", "unstrained_a_by_Vegards_law_A": 5.432, "mean_strain_in_plane_percent": 0.99, "strain_along_growth_axis_percent": -0.47, "mean_tensile_stress_in_plane_GPa": 2.2, "mean_bond_lengths_A": {"Si–Si": 2.364}, "band_gap_eV": {"HSE06": 1.056, "HSE06 with spin–orbit coupling": 1.052}, "HSE06_valleys_above_conduction_edge_eV": {"Δ": [-0.0, -0.0, 0.05], "X": [0.15, 0.15, 0.1], "L": [0.95, 0.95, 1.1, 1.1], "Γ": [2.07]}, "r2SCAN_splitting_of_top_two_valence_bands_eV": 0.118, "structure_before_relaxing": {"cell_A": [[3.879, 0.0, 0.0], [0.0, 5.486, 0.0], [0.0, 0.0, 3.818]], "symbols": ["Si", "Si", "Si", "Si"], "positions_A": [[0.0, 0.0, 0.955], [0.0, 1.372, 2.864], [1.94, 2.743, 2.864], [1.94, 4.114, 0.955]]}, "structure_after_relaxing": {"cell_A": [[3.879, 0.0, 0.0], [0.0, 5.486, 0.0], [0.0, 0.0, 3.823]], "symbols": ["Si", "Si", "Si", "Si"], "positions_A": [[0.0, -0.005, 0.956], [-0.0, 1.376, 2.867], [1.94, 2.738, 2.867], [1.94, 4.119, 0.956]]}}, "second_layer": {"material": "Si0.84375Ge0.15625", "cell": "one special quasirandom structure of 32 atoms", "unstrained_a_by_Vegards_law_A": 5.466, "mean_strain_in_plane_percent": 0.37, "strain_along_growth_axis_percent": -0.31, "mean_tensile_stress_in_plane_GPa": 1.0, "mean_bond_lengths_A": {"Ge–Ge": 2.439, "Si–Ge": 2.393, "Si–Si": 2.36}, "band_gap_eV": {"HSE06": 1.072, "HSE06 with spin–orbit coupling": 1.053}, "HSE06_valleys_above_conduction_edge_eV": {"Δ": [0.0, 0.0, 0.02], "X": [0.1, 0.08, 0.1], "L": [0.82, 0.82, 0.9, 0.91], "Γ": [2.06]}, "splitting_of_top_two_valence_bands_from_its_parents_under_this_strain_eV": 0.035, "small_cells_own_highest_level_above_the_valence_edge_eV": 0.011, "structure_before_relaxing": {"cell_A": [[7.758, 0.0, 0.0], [0.0, 10.972, 0.0], [0.0, 0.0, 7.713]], "symbols": ["Si", "Si", "Si", "Si", "Ge", "Si", "Si", "Si", "Si", "Si", "Si", "Si", "Si", "Si", "Si", "Si", "Si", "Si", "Si", "Ge", "Si", "Ge", "Si", "Si", "Si", "Si", "Si", "Ge", "Si", "Si", "Si", "Ge"], "positions_A": [[0.0, 0.0, 0.964], [0.0, 1.372, 2.892], [1.94, 2.743, 2.892], [1.94, 4.114, 0.964], [0.0, 0.0, 4.821], [0.0, 1.372, 6.749], [1.94, 2.743, 6.749], [1.94, 4.114, 4.821], [0.0, 5.486, 0.964], [0.0, 6.858, 2.892], [1.94, 8.229, 2.892], [1.94, 9.6, 0.964], [0.0, 5.486, 4.821], [0.0, 6.858, 6.749], [1.94, 8.229, 6.749], [1.94, 9.6, 4.821], [3.879, 0.0, 0.964], [3.879, 1.372, 2.892], [5.819, 2.743, 2.892], [5.819, 4.114, 0.964], [3.879, 0.0, 4.821], [3.879, 1.372, 6.749], [5.819, 2.743, 6.749], [5.819, 4.114, 4.821], [3.879, 5.486, 0.964], [3.879, 6.858, 2.892], [5.819, 8.229, 2.892], [5.819, 9.6, 0.964], [3.879, 5.486, 4.821], [3.879, 6.858, 6.749], [5.819, 8.229, 6.749], [5.819, 9.6, 4.821]]}, "structure_after_relaxing": {"cell_A": [[7.758, 0.0, 0.0], [0.0, 10.972, 0.0], [0.0, 0.0, 7.706]], "symbols": ["Si", "Si", "Si", "Si", "Ge", "Si", "Si", "Si", "Si", "Si", "Si", "Si", "Si", "Si", "Si", "Si", "Si", "Si", "Si", "Ge", "Si", "Ge", "Si", "Si", "Si", "Si", "Si", "Ge", "Si", "Si", "Si", "Ge"], "positions_A": [[0.024, 0.018, 0.964], [0.009, 1.399, 2.869], [1.942, 2.756, 2.887], [1.939, 4.129, 0.967], [0.029, 0.013, 4.816], [0.01, 1.4, 6.764], [1.919, 2.777, 6.746], [1.936, 4.122, 4.813], [0.027, 5.504, 0.967], [0.011, 6.855, 2.894], [1.94, 8.223, 2.89], [1.937, 9.6, 0.967], [0.004, 5.483, 4.813], [0.011, 6.855, 6.739], [1.944, 8.228, 6.743], [1.96, 9.579, 4.813], [3.856, -0.003, 0.986], [3.868, 1.377, 2.892], [5.815, 2.725, 2.91], [5.819, 4.128, 0.967], [3.851, -0.009, 4.792], [3.869, 1.379, 6.74], [5.839, 2.746, 6.724], [5.823, 4.119, 4.813], [3.852, 5.498, 0.963], [3.869, 6.849, 2.89], [5.819, 8.176, 2.885], [5.822, 9.598, 0.967], [3.876, 5.477, 4.817], [3.869, 6.849, 6.743], [5.816, 8.182, 6.748], [5.797, 9.575, 4.813]]}}, "superlattice_before_relaxing": {"cell_A": [[7.758, 0.0, 0.0], [0.0, 10.972, 0.0], [0.0, 0.0, 30.705]], "symbols": ["Si", "Si", "Si", "Si", "Si", "Si", "Si", "Si", "Si", "Si", "Si", "Si", "Si", "Si", "Si", "Si", "Si", "Si", "Si", "Si", "Si", "Si", "Si", "Si", "Si", "Si", "Si", "Si", "Si", "Si", "Si", "Si", "Si", "Si", "Si", "Si", "Si", "Si", "Si", "Si", "Si", "Si", "Si", "Si", "Si", "Si", "Si", "Si", "Si", "Si", "Si", "Si", "Si", "Si", "Si", "Si", "Si", "Si", "Si", "Si", "Si", "Si", "Si", "Si", "Si", "Si", "Si", "Si", "Ge", "Si", "Si", "Si", "Si", "Si", "Si", "Si", "Si", "Si", "Si", "Si", "Si", "Si", "Si", "Ge", "Si", "Ge", "Si", "Si", "Si", "Si", "Si", "Ge", "Si", "Si", "Si", "Ge", "Si", "Si", "Si", "Si", "Ge", "Si", "Si", "Si", "Si", "Si", "Si", "Si", "Si", "Si", "Si", "Si", "Si", "Si", "Si", "Ge", "Si", "Ge", "Si", "Si", "Si", "Si", "Si", "Ge", "Si", "Si", "Si", "Ge"], "positions_A": [[0.0, 10.967, 0.956], [0.0, 1.376, 2.867], [1.94, 2.738, 2.867], [1.94, 4.119, 0.956], [0.0, 10.967, 4.779], [0.0, 1.376, 6.69], [1.94, 2.738, 6.69], [1.94, 4.119, 4.779], [0.0, 10.967, 8.602], [0.0, 1.376, 10.513], [1.94, 2.738, 10.513], [1.94, 4.119, 8.602], [0.0, 10.967, 12.425], [0.0, 1.376, 14.336], [1.94, 2.738, 14.336], [1.94, 4.119, 12.425], [0.0, 5.481, 0.956], [0.0, 6.862, 2.867], [1.94, 8.224, 2.867], [1.94, 9.605, 0.956], [0.0, 5.481, 4.779], [0.0, 6.862, 6.69], [1.94, 8.224, 6.69], [1.94, 9.605, 4.779], [0.0, 5.481, 8.602], [0.0, 6.862, 10.513], [1.94, 8.224, 10.513], [1.94, 9.605, 8.602], [0.0, 5.481, 12.425], [0.0, 6.862, 14.336], [1.94, 8.224, 14.336], [1.94, 9.605, 12.425], [3.879, 10.967, 0.956], [3.879, 1.376, 2.867], [5.819, 2.738, 2.867], [5.819, 4.119, 0.956], [3.879, 10.967, 4.779], [3.879, 1.376, 6.69], [5.819, 2.738, 6.69], [5.819, 4.119, 4.779], [3.879, 10.967, 8.602], [3.879, 1.376, 10.513], [5.819, 2.738, 10.513], [5.819, 4.119, 8.602], [3.879, 10.967, 12.425], [3.879, 1.376, 14.336], [5.819, 2.738, 14.336], [5.819, 4.119, 12.425], [3.879, 5.481, 0.956], [3.879, 6.862, 2.867], [5.819, 8.224, 2.867], [5.819, 9.605, 0.956], [3.879, 5.481, 4.779], [3.879, 6.862, 6.69], [5.819, 8.224, 6.69], [5.819, 9.605, 4.779], [3.879, 5.481, 8.602], [3.879, 6.862, 10.513], [5.819, 8.224, 10.513], [5.819, 9.605, 8.602], [3.879, 5.481, 12.425], [3.879, 6.862, 14.336], [5.819, 8.224, 14.336], [5.819, 9.605, 12.425], [0.024, 0.018, 16.256], [0.009, 1.399, 18.161], [1.942, 2.756, 18.179], [1.939, 4.129, 16.259], [0.029, 0.013, 20.108], [0.01, 1.4, 22.056], [1.919, 2.777, 22.038], [1.936, 4.122, 20.105], [0.027, 5.504, 16.259], [0.011, 6.855, 18.186], [1.94, 8.223, 18.182], [1.937, 9.6, 16.259], [0.004, 5.483, 20.105], [0.011, 6.855, 22.031], [1.944, 8.228, 22.035], [1.96, 9.579, 20.105], [3.856, 10.969, 16.278], [3.868, 1.377, 18.184], [5.815, 2.725, 18.202], [5.819, 4.128, 16.259], [3.851, 10.963, 20.085], [3.869, 1.379, 22.032], [5.839, 2.746, 22.016], [5.823, 4.119, 20.105], [3.852, 5.498, 16.255], [3.869, 6.849, 18.182], [5.819, 8.176, 18.177], [5.822, 9.598, 16.259], [3.876, 5.477, 20.109], [3.869, 6.849, 22.035], [5.816, 8.182, 22.04], [5.797, 9.575, 20.105], [0.024, 0.018, 23.962], [0.009, 1.399, 25.868], [1.942, 2.756, 25.885], [1.939, 4.129, 23.965], [0.029, 0.013, 27.815], [0.01, 1.4, 29.762], [1.919, 2.777, 29.745], [1.936, 4.122, 27.811], [0.027, 5.504, 23.965], [0.011, 6.855, 25.892], [1.94, 8.223, 25.888], [1.937, 9.6, 23.965], [0.004, 5.483, 27.811], [0.011, 6.855, 29.738], [1.944, 8.228, 29.741], [1.96, 9.579, 27.811], [3.856, 10.969, 23.985], [3.868, 1.377, 25.891], [5.815, 2.725, 25.908], [5.819, 4.128, 23.966], [3.851, 10.963, 27.791], [3.869, 1.379, 29.738], [5.839, 2.746, 29.722], [5.823, 4.119, 27.811], [3.852, 5.498, 23.962], [3.869, 6.849, 25.888], [5.819, 8.176, 25.884], [5.822, 9.598, 23.965], [3.876, 5.477, 27.815], [3.869, 6.849, 29.742], [5.816, 8.182, 29.746], [5.797, 9.575, 27.811]]}, "superlattice_after_relaxing": {"cell_A": [[7.758, 0.0, 0.0], [0.0, 10.972, 0.0], [0.0, 0.0, 30.705]], "symbols": ["Si", "Si", "Si", "Si", "Si", "Si", "Si", "Si", "Si", "Si", "Si", "Si", "Si", "Si", "Si", "Si", "Si", "Si", "Si", "Si", "Si", "Si", "Si", "Si", "Si", "Si", "Si", "Si", "Si", "Si", "Si", "Si", "Si", "Si", "Si", "Si", "Si", "Si", "Si", "Si", "Si", "Si", "Si", "Si", "Si", "Si", "Si", "Si", "Si", "Si", "Si", "Si", "Si", "Si", "Si", "Si", "Si", "Si", "Si", "Si", "Si", "Si", "Si", "Si", "Si", "Si", "Si", "Si", "Ge", "Si", "Si", "Si", "Si", "Si", "Si", "Si", "Si", "Si", "Si", "Si", "Si", "Si", "Si", "Ge", "Si", "Ge", "Si", "Si", "Si", "Si", "Si", "Ge", "Si", "Si", "Si", "Ge", "Si", "Si", "Si", "Si", "Ge", "Si", "Si", "Si", "Si", "Si", "Si", "Si", "Si", "Si", "Si", "Si", "Si", "Si", "Si", "Ge", "Si", "Ge", "Si", "Si", "Si", "Si", "Si", "Ge", "Si", "Si", "Si", "Ge"], "positions_A": [[-0.0, 10.966, 0.957], [-0.001, 1.372, 2.87], [1.939, 2.733, 2.865], [1.937, 4.127, 0.963], [-0.0, 10.966, 4.781], [0.0, 1.376, 6.691], [1.939, 2.738, 6.689], [1.94, 4.117, 4.776], [0.0, 10.966, 8.601], [-0.0, 1.376, 10.511], [1.94, 2.737, 10.513], [1.939, 4.118, 8.601], [0.001, 10.964, 12.42], [0.007, 1.374, 14.329], [1.94, 2.742, 14.335], [1.94, 4.119, 12.424], [0.001, 5.487, 0.957], [-0.0, 6.864, 2.869], [1.938, 8.223, 2.867], [1.936, 9.598, 0.951], [0.0, 5.479, 4.778], [0.0, 6.86, 6.69], [1.939, 8.223, 6.689], [1.939, 9.605, 4.779], [0.0, 5.48, 8.602], [-0.0, 6.86, 10.514], [1.94, 8.222, 10.514], [1.939, 9.603, 8.602], [0.001, 5.478, 12.426], [0.007, 6.863, 14.335], [1.939, 8.235, 14.339], [1.939, 9.606, 12.423], [3.879, 10.947, 0.976], [3.88, 1.373, 2.872], [5.819, 2.736, 2.864], [5.821, 4.127, 0.959], [3.879, 10.966, 4.783], [3.879, 1.376, 6.692], [5.819, 2.737, 6.688], [5.819, 4.118, 4.776], [3.879, 10.966, 8.602], [3.879, 1.375, 10.513], [5.819, 2.737, 10.508], [5.819, 4.119, 8.599], [3.878, 10.965, 12.423], [3.872, 1.375, 14.332], [5.819, 2.719, 14.315], [5.819, 4.117, 12.419], [3.878, 5.479, 0.959], [3.88, 6.864, 2.867], [5.82, 8.224, 2.876], [5.822, 9.597, 0.964], [3.879, 5.48, 4.776], [3.879, 6.86, 6.689], [5.819, 8.222, 6.691], [5.819, 9.605, 4.784], [3.879, 5.48, 8.601], [3.879, 6.86, 10.513], [5.819, 8.221, 10.507], [5.819, 9.605, 8.599], [3.878, 5.479, 12.425], [3.872, 6.866, 14.333], [5.819, 8.209, 14.309], [5.819, 9.604, 12.413], [0.025, 0.02, 16.255], [0.011, 1.404, 18.159], [1.943, 2.762, 18.181], [1.942, 4.121, 16.252], [0.031, 0.015, 20.105], [0.011, 1.401, 22.056], [1.919, 2.779, 22.039], [1.936, 4.125, 20.108], [0.027, 5.499, 16.257], [0.012, 6.853, 18.184], [1.942, 8.224, 18.182], [1.94, 9.607, 16.264], [0.004, 5.485, 20.106], [0.011, 6.857, 22.032], [1.944, 8.229, 22.036], [1.961, 9.578, 20.105], [3.854, 10.989, 16.259], [3.867, 1.381, 18.179], [5.815, 2.728, 18.205], [5.817, 4.121, 16.256], [3.851, 10.965, 20.08], [3.869, 1.38, 22.03], [5.84, 2.748, 22.017], [5.823, 4.122, 20.107], [3.852, 5.501, 16.252], [3.868, 6.846, 18.183], [5.818, 8.176, 18.169], [5.819, 9.605, 16.251], [3.876, 5.478, 20.111], [3.869, 6.85, 22.036], [5.816, 8.183, 22.039], [5.797, 9.575, 20.1], [0.025, 0.02, 23.963], [0.01, 1.4, 25.869], [1.942, 2.758, 25.886], [1.939, 4.13, 23.966], [0.029, 0.016, 27.819], [0.003, 1.402, 29.77], [1.918, 2.774, 29.745], [1.935, 4.123, 27.812], [0.028, 5.506, 23.965], [0.011, 6.856, 25.892], [1.94, 8.225, 25.888], [1.937, 9.601, 23.965], [0.002, 5.485, 27.81], [0.004, 6.853, 29.738], [1.944, 8.217, 29.739], [1.961, 9.576, 27.813], [3.855, 10.971, 23.985], [3.868, 1.379, 25.891], [5.816, 2.727, 25.913], [5.819, 4.129, 23.969], [3.851, 10.966, 27.793], [3.874, 1.381, 29.743], [5.839, 2.767, 29.743], [5.823, 4.122, 27.816], [3.852, 5.5, 23.962], [3.869, 6.85, 25.889], [5.819, 8.178, 25.89], [5.822, 9.598, 23.968], [3.877, 5.479, 27.815], [3.876, 6.845, 29.744], [5.815, 8.195, 29.773], [5.796, 9.576, 27.823]]}, "run_times": ["r²SCAN+rVV10 relaxation of a strained layer in VASP, 2 runs (4 to 32 atoms): 63 to 615 s each on 16 vCPUs (AMD EPYC).", "r²SCAN and HSE06 levels of a strained layer in VASP, 2 runs (4 to 32 atoms): 29 to 854 s each on 16 vCPUs (AMD EPYC).", "r²SCAN levels of a strained layer, without and with spin–orbit coupling, in VASP, 2 runs (4 to 32 atoms): 26 to 228 s each on 16 vCPUs (AMD EPYC).", "r²SCAN relaxation of the superlattice in VASP (128 atoms): 342 s on 60 vCPUs (Intel Xeon)."]}